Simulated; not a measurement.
{"formula": "Ca2Ni4AlGe3", "space_group": "P-4m2", "property": "plasma frequency and Fermi velocity", "method": {"name": "r²SCAN", "program": "The DFT code and BoltzTraP2 26.3.1", "known_error": "In our tests on 28 metals, its plasma frequencies missed the measured ones by 13% in the median and were mostly too high, most of all in the magnets Fe and FeSn, at 1.7 and 2.6 times the measured."}, "notes": ["BoltzTraP2 interpolated the bands from 315 irreducible k-points. The sums over the Fermi surface are at 300 K, without spin–orbit coupling. The plasma frequency is Drude's, unscreened. All electrons are taken to have one mean free path λ, which isn't calculated. Correlations that make electrons heavier are left out."], "values": {"plasma_frequency_eV": 4.59, "rms_fermi_velocity_1e5_m_per_s": 4.72, "resistivity_times_mean_free_path_1e-16_ohm_m2": 11.3, "lowest_plasma_frequency_eV": 3.7, "highest_plasma_frequency_eV": 4.98, "resistivity_times_mean_free_path_along_best_axis_1e-16_ohm_m2": 9.29, "resistivity_times_mean_free_path_along_worst_axis_1e-16_ohm_m2": 20.4}, "structure": {"cell": {"a": 4.029, "c": 9.921}, "sites": [["Ca", "2g", 0, 0.5, 0.2463], ["Ni", "1a", 0, 0, 0], ["Ni", "1b", 0.5, 0.5, 0], ["Ni", "2g", 0, 0.5, 0.6345], ["Al", "1c", 0.5, 0.5, 0.5], ["Ge", "1d", 0, 0, 0.5], ["Ge", "2g", 0, 0.5, 0.8743]], "relaxed_in": "r²SCAN", "starting_structure": "a calculated one from the Alexandria database"}, "ground_state": {"method": "r²SCAN", "program": "dft", "energy_above_hull_meV_per_atom": 50, "magnetic_order": "none"}, "notes_on_the_results": {"notes": ["The plasma frequency is 4.98 eV in the ab plane and 3.70 along c, with a root mean square of 4.59. On their own k-mesh, these sums have 0.58 states per eV and atom at the Fermi level.", "The resistivity times λ is 9.29 × 10⁻¹⁶ Ω m² in the ab plane and 20.4 along c, with a harmonic mean of 11.3."]}, "run_times": {"this_property": ["r²SCAN single point with band energies (10 atoms, 294 k-points, bands at 56 k-points): 26 s on 4 vCPUs (AMD EPYC).", "r²SCAN single point with band energies, 4 runs (10 atoms, 294 k-points): from 16 s (bands at 135 k-points) to 28 s (bands at 320 k-points) on 16 vCPUs (AMD EPYC), summing to 91 s.", "BoltzTraP2, band interpolation and Boltzmann transport, 3 runs (10 atoms, 8 bands): from 5 s (56 irreducible k-points) to 8 s (315 irreducible k-points) on 4 vCPUs (AMD EPYC), summing to 19 s.", "Together these used 27 vCPU-minutes."]}}